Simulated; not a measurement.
{"property": "capture of carriers at a defect's level", "host": "rutile TiO₂", "formula": "TiO2", "space_group": "P4_2/mnm", "defect": "Os on a site of Ti", "symbol": "Os_Ti", "level": "(0/-1)", "series": ["Capture at the levels of Os_Ti in rutile TiO₂", "Capture at the (0/-1) level of Os_Ti in rutile TiO₂, alone and with a neighbouring defect", "Capture at the (0/-1) level of defects on a site of Ti in rutile TiO₂", "Capture at the (0/-1) level of Os on a cation's site, in several hosts"], "method": "Every value is calculated by DFT, and not measured, in our plane-wave PAW DFT code. Each is under its method's name: the screened hybrid HSE06; DD-r²SCAN, which is r²SCAN with a share of 1/ε∞ = 0.143 of unscreened exact exchange; the middle-range hybrid HISS; or plain r²SCAN, whose gap is too narrow. The cell has 144 sites, on r²SCAN's lattice, with one mean-value k-point and smooth cutoffs centred on 510 eV (HSE06 and HISS) and 540 eV (DD-r²SCAN and r²SCAN). Each charge's start came from a search of many sites, shapes and spins in r²SCAN and HSE06. HSE06 relaxed those starts. To find two states that a downhill path joins, one charge's structure is then given the other charge and relaxed. Each method relaxed both states at those spins, and followed each along the line through the minima, with closed shells kept unpolarised. Lower electronic states were searched for at both minima's structures, and not at the other points. The points take a looser SCF tolerance than the default, which moved a test's energy by under 0.2 meV. Where the carrier leaves its orbital on the defect, the difference of the two curves is extended as a straight line. Levels have Kumagai and Oba's correction (Phys. Rev. B 89, 195205), and count from that method's own band edges. The ions beyond the cell are added, as a second vibration that a point charge displaces, to the relaxation energies, Huang–Rhys factors, light, barriers and cross-sections. Cross-sections follow Alkauskas, Yan and Van de Walle (Phys. Rev. B 90, 075202), on each method's anharmonic curves. All take HSE06's electron–phonon coupling with the bands within 26 meV of the edge, uncorrected for the cell's charge, and a point charge's Sommerfeld factor at HSE06's harmonic mean mass. That analysis is by our own code. There is no spin–orbit coupling, dispersion term, vibrational entropy or narrowing of the gap by vibrations.", "lab_check": {"result": "This kind missed most of the marks that were set before it was compared with measurements. Only its levels passed. The figures are HSE06's, mostly for Si, Ge and GaN, and no gate oxide or silicon nitride was checked.", "levels": "Passed in HSE06 and DD-r²SCAN, and missed in the other two. 55 of 57 were found, and missed by 0.13 eV on average (10% of the gap), and by up to 0.67. DD-r²SCAN's missed by 0.13, HISS's by 0.18 and r²SCAN's by 0.28. Differences within a host missed by 0.14 eV, which is 90% of their mean size, though those over 0.2 eV had the right sign in 93% of pairs. The only three in oxides (Ga₂O₃ and ZnO) were all about 0.4 eV too shallow (34 to 71% of their depth). HSE06's gaps of GaN and AlN are 8% too narrow, and the other hybrids' 5 to 16% too wide. Oxides' gaps may be further off.", "relaxation_energies": "Missed. 20 were too large by 0.17 eV on average (53% of the measured mean), as an offset and not a factor, and the other hybrids' were larger still. In GaN about 0.07 eV of that comes from how the measured ones are defined. Changes within a host were good to 28%, and those over 0.1 eV had the right sign in 96% of pairs. Ten phonon energies were 37% too low, largely as they leave out the ions beyond the cell.", "light": "Missed. All 16 energies were too low, by 0.45 eV on average (17%; DD-r²SCAN's missed by 12% and HISS's by 11%) and by up to 1.3 in ZnO, though changes over 0.2 eV within a host all had the right sign. Ten widths in GaN were within 11% on average, but their order was unreliable.", "cross_sections": "Missed badly. 30 of 44 got a value. The 16 that release under three times their relaxation energy were off by a median factor of 10, and by up to 10⁵. The other 14 were off by a median factor of about 6,000, and by up to 10¹⁰ or more, nearly all too low, as were all 7 at attractive centres.", "barriers": "Missed. The cross-sections' own had a value for only 11, which missed by 0.02 eV on average, or as much as their size. Of the 16 classical barriers on the curves, 8 were under 0.1 eV, and the rest were 0.12 to 2.3 eV. So a high barrier or a small cross-section here doesn't show that the real capture is slow."}, "known_error": "A random sample, of 69 levels of 25 defects, was repeated in HSE06 in a cell about twice as large, at one k-point. In gaps over 2 eV the levels moved by 0.3% of the gap on average, the relaxation energies by 1.5% of their mean and the barriers by 5% of theirs. In narrower gaps those were 1.3%, 7% and 27%, the last mostly in a few cases. Cross-sections typically moved under twofold, but at worst by over 10⁵ (in Ge). By the later, fuller set of those repeats, about one in nine distances between the minima, and one in seven Huang–Rhys factors, moved by 10% or more. Searching 26 crossings in all coordinates changed their barriers by about 20% of their mean, and lowered 5 by over 0.1 eV. In a small cell, VASP's HSE06 repeated 172 sums of the two relaxation energies to 0.3% of their mean in the wider gaps, and to 0.5% in the narrower. In one more it ended in another electronic state, and was 55% higher. A barrier that rests on an extended curve is rough. Searching 47 defects again, with three times the random moves, found a state that was over 0.1 eV lower at 5 of their 154 stable charges (3%), all in oxides.", "definitions": "Q is the mass-weighted distance along the straight line from the higher charge's minimum (x = 0) to the lower's (x = 1). A charge's relaxation energy is its energy at the other's structure above its own minimum. Its phonon energy is from the cell's curvature along Q about that minimum, and its Huang–Rhys factor counts the phonons in its relaxation. A barrier on the curves is the least classical energy at which the two states meet, with the carrier at its band's edge. Tunnelling or a crossing off the line can make a real activation energy far lower, and a repulsive centre's field adds to it. Marcus's is (released − λ)²/4λ, for the mean relaxation energy λ, where the two are within twofold. A capture is inverted if it releases more than the final charge's relaxation energy. Light's energies are vertical ones, between the level and that band's edge. They're given where they lie in the gap and both charges keep the carrier on the defect, and don't show that it glows. A width is at half height, for a Gaussian. It takes one vibration along the line for all those in the cell, and so is narrower than they would give wherever soft and stiff ones both take part. A cross-section is for direct capture by many phonons alone, into one final structure, and is the coefficient over √(3kT/m), with the density-of-states mass. It leaves out capture through excited or hydrogen-like states, other vibrations, Auger capture and light, so a real one can be far larger. The carrier is taken to be in its band, though many oxides trap holes by themselves. A host's atom between the sites, with an empty site beside it, has sometimes just swung aside by about 1 Å, with its bonds whole. A small v is a vacancy.", "notes_with_values_in_HSE06_unless_they_name_another_method": ["This host has a very soft polar vibration, so its values depend more than most on the cell and the lattice.", "In this host HSE06 traps a hole with no defect, about 0.23 eV from its band's edge, and an electron about 0.21 eV from its own. So a defect binds one only by as much as its level is deeper than that.", "Some of these results are doubtful; see the notes after them."], "band_gap_eV": {"HSE06": 3.42, "DD-r²SCAN": 3.47, "HISS": 4.16, "r²SCAN": 2.22}, "level_above_valence_band_eV": {"HSE06": 2.76, "DD-r²SCAN": 2.81, "HISS": 3.37, "r²SCAN": 1.98}, "distance_between_the_minima_u½Å": {"HSE06": 2.55, "DD-r²SCAN": 2.34, "HISS": 1.25, "r²SCAN": 1.65}, "longest_move_of_an_atom_Å": {"HSE06": 0.12, "DD-r²SCAN": 0.11, "HISS": 0.08, "r²SCAN": 0.08}, "part_of_each_relaxation_energy_from_ions_beyond_the_cell_eV": 0.26, "states": [{"charge": 0, "net_spin_μB": 2, "structure_in_HSE06": "One Os lies on a 6-fold site of Ti, with 6 O at 1.95 to 2.02 Å.", "relaxation_energy_eV": {"HSE06": 0.68, "DD-r²SCAN": 0.64, "HISS": 0.78, "r²SCAN": 0.49}, "phonon_energy_meV": {"HSE06": 24, "DD-r²SCAN": 25, "HISS": 53, "r²SCAN": 27}, "Huang_Rhys_factor": {"HSE06": 20.0, "DD-r²SCAN": 18.0, "HISS": 13.0, "r²SCAN": 11.0}}, {"charge": -1, "net_spin_μB": 1, "structure_in_HSE06": "One Os lies on a 6-fold site of Ti, with 6 O at 2.00 to 2.06 Å.", "relaxation_is_a_rough_one_from_an_extended_curve_in": "r²SCAN", "relaxation_energy_eV": {"HSE06": 0.61, "DD-r²SCAN": 0.56, "HISS": 0.74, "r²SCAN": 0.41}, "phonon_energy_meV": {"HSE06": 23, "DD-r²SCAN": 24, "HISS": 52, "r²SCAN": 24}, "Huang_Rhys_factor": {"HSE06": 18.0, "DD-r²SCAN": 16.0, "HISS": 12.0, "r²SCAN": 9.2}}], "electron_capture": {"reaction": "Os_Ti(0) + e⁻ → Os_Ti(-1)", "centre": "neutral", "energy_released_eV": {"HSE06": 0.66, "DD-r²SCAN": 0.66, "HISS": 0.78, "r²SCAN": 0.24}, "barrier_rests_on_an_extended_curve_in": "HSE06, DD-r²SCAN, HISS and r²SCAN", "barrier_on_the_curves_eV": {"HSE06": 0.0, "DD-r²SCAN": 0.0, "HISS": 0.0, "r²SCAN": 0.02}, "Marcus's_barrier_eV": {"HSE06": 0.0, "DD-r²SCAN": 0.0, "HISS": 0.0, "r²SCAN": 0.03}, "emitted_light_eV": {"DD-r²SCAN": 0.1}, "absorbed_light_that_frees_the_carrier_eV": {"HSE06": 1.33, "DD-r²SCAN": 1.3, "HISS": 1.56, "r²SCAN": 0.72}, "direct_multiphonon_cross_section_at_300_K_cm²": {"HSE06": 1.6e-16, "DD-r²SCAN": 1.3e-16, "HISS": 3.3e-17, "r²SCAN": 4.4e-17}, "its_range_among_the_hybrids_in_decades": 0.7, "in_HSE06": {"coupling_eV_per_u½Å": 0.0032, "coupling_taken_at": "Os_Ti(-1)", "Sommerfeld_factor_at_300_K": 1.0, "coefficient_at_300_K_cm³_per_s": 1.9e-09, "cross_section_cm²": {"150 K": 2.4e-16, "450 K": 1.2e-16}, "its_activation_energy_near_300_K_eV": -0.02}}, "hole_capture": {"reaction": "Os_Ti(-1) + h⁺ → Os_Ti(0)", "centre": "attractive", "energy_released_eV": {"HSE06": 2.76, "DD-r²SCAN": 2.81, "HISS": 3.37, "r²SCAN": 1.98}, "Marcus's_barrier_eV": {"HSE06": 1.74, "DD-r²SCAN": 2.03, "HISS": 2.25, "r²SCAN": 1.3}, "emitted_light_eV": {"HSE06": 2.09, "DD-r²SCAN": 2.17, "HISS": 2.59, "r²SCAN": 1.49}, "its_width_at_0_K_eV": {"HSE06": 0.44, "DD-r²SCAN": 0.43, "HISS": 0.54, "r²SCAN": 0.42}, "absorbed_light_that_frees_the_carrier_eV": {"HSE06": 3.38, "DD-r²SCAN": 3.38, "HISS": 4.11}, "doubts_on_the_cross_section": "In HSE06 the capture releases over three times its relaxation energy, where one vibration gives far too little, and other routes usually take over. An attractive centre often captures much faster through its hydrogen-like states.", "direct_multiphonon_cross_section_at_300_K_cm²": {"HSE06": "under 1e-24", "DD-r²SCAN": "under 1e-24", "HISS": "under 1e-24", "r²SCAN": 3.5e-24}, "in_HSE06": {"coupling_eV_per_u½Å": 0.0033, "coupling_taken_at": "Os_Ti(-1)", "Sommerfeld_factor_at_300_K": 1.3}}, "agreement_between_methods": {"the_level_lies": {"in the gap's upper half": "HSE06, DD-r²SCAN, HISS and r²SCAN"}, "the_lower_barrier_on_the_curves_is": {"the electron's": "HSE06, DD-r²SCAN, HISS and r²SCAN"}, "the_electron's_capture_is": {"inverted": "HSE06, DD-r²SCAN and HISS", "not inverted": "r²SCAN"}, "the_hole's_capture_is": {"inverted": "HSE06, DD-r²SCAN, HISS and r²SCAN"}, "range_of_λ_among_the_hybrids_as_percent_of_its_mean": 23}, "atoms_in_HSE06": {"orbital_that_takes_the_carrier": "By Löwdin's projections at x = 0.5 and one k-point, which can make like atoms differ, it has 66% on Os1 (mostly d), and 2% on the half of the atoms that is furthest from the defect.", "bonds_and_near_distances_that_change_most_Å_from_0_to_-1": ["Ti7–O9 2.019 → 1.909", "Ti7–O10 1.948 → 2.058", "Ti5–O1 2.027 → 1.945", "Ti3–O8 1.964 → 2.042", "O2–Ti4 2.026 → 1.949", "Ti4–O7 1.963 → 2.037"], "columns": "atom | place at x = 0, in Å from the defect's middle | move to x = 1, in Å | moments at x = 0 and 1, in μB | Bader charges likewise", "nearest_atoms": ["Os1 | 0.00 0.00 0.00 | 0.00 0.00 0.01 | 1.43 0.78 | 2.15 1.83", "O1 | 1.38 1.38 -0.01 | 0.03 0.04 0.02 | 0.10 0.04 | -1.19 -1.18", "O2 | -1.38 -1.38 0.01 | -0.04 -0.04 -0.01 | 0.10 0.04 | -1.19 -1.18", "O3 | -0.93 0.93 1.53 | -0.04 0.04 0.02 | 0.05 0.00 | -1.16 -1.15", "O4 | -0.93 0.93 -1.53 | -0.01 0.02 0.02 | 0.05 0.04 | -1.16 -1.17", "O5 | 0.93 -0.93 -1.53 | 0.03 -0.03 -0.01 | 0.05 0.00 | -1.16 -1.16", "O6 | 0.93 -0.93 1.53 | 0.02 -0.03 -0.02 | 0.05 0.04 | -1.16 -1.17", "Ti1 | 0.01 0.00 2.90 | -0.01 0.01 -0.08 | 0.00 -0.01 | 2.45 2.41", "Ti2 | -2.28 -2.30 1.50 | 0.04 -0.01 0.00 | 0.03 0.01 | 2.46 2.44", "Ti3 | 2.31 2.27 -1.49 | -0.07 0.03 0.00 | 0.03 0.01 | 2.46 2.44", "Ti4 | -2.32 -2.35 -1.50 | -0.04 0.05 0.04 | 0.02 0.01 | 2.45 2.44", "Ti5 | 2.36 2.32 1.50 | 0.02 -0.02 -0.05 | 0.02 0.01 | 2.45 2.44", "O7 | -0.89 -3.70 -1.48 | 0.00 -0.01 0.00 | 0.00 0.00 | -1.23 -1.23", "O8 | 3.70 0.89 -1.48 | 0.00 -0.01 0.00 | 0.00 0.00 | -1.23 -1.23", "O9 | -3.20 1.41 2.96 | -0.02 0.01 0.01 | 0.00 0.00 | -1.23 -1.24", "Ti6 | -0.07 4.56 2.96 | 0.08 0.00 -0.01 | 0.00 0.00 | 2.46 2.45", "Ti7 | -4.65 0.01 2.95 | 0.12 0.03 -0.01 | 0.00 0.00 | 2.46 2.45", "O10 | -6.00 -1.41 2.95 | 0.00 -0.01 0.00 | 0.00 0.00 | -1.23 -1.23"]}, "curves_in_HSE06": {"columns": "x | Q in u½Å | the cell's energy in eV above its own minimum, of Os_Ti(0) | of Os_Ti(-1). Brackets mark a point that the curve leaves out, as one charge's electrons are changing their state there or before it, and a dash one that wasn't obtained.", "points": ["-2.16 | -5.50 | 2.630 | –", "-1.65 | -4.20 | 1.429 | –", "-1.13 | -2.87 | 0.626 | (1.224)", "-0.57 | -1.46 | 0.151 | (0.747)", "0.00 | 0.00 | 0.000 | (0.355)", "0.25 | 0.64 | 0.027 | 0.214", "0.50 | 1.28 | 0.106 | 0.097", "1.00 | 2.55 | 0.420 | 0.000", "1.60 | 4.08 | 1.086 | 0.157", "2.15 | 5.50 | 2.042 | 0.632", "2.67 | 6.81 | 3.287 | 1.434", "3.17 | 8.09 | 4.913 | 2.635"]}, "host_crystal": {"primitive_cell_Å": ["0.0000 0.0000 2.9532", "4.5962 0.0000 0.0000", "0.0000 4.5962 0.0000"], "supercell_matrix": [[3, 0, 2], [-3, 2, 0], [-3, 0, 2]], "nearest_image_Å": 12.8, "means_over_directions_in_r²SCAN": {"optical_permittivity": 7.0, "static_permittivity": 562.0, "mean_longitudinal_optical_phonon_meV": 95}, "masses_of_one_band_and_valley_in_HSE06": {"electron": {"density_of_states": 0.89, "harmonic_mean": 0.84}, "hole": {"density_of_states": 2.6, "harmonic_mean": 2.6}}}, "notes_on_the_results": {"notes_with_values_in_HSE06_unless_they_name_another_method": ["In HSE06 and DD-r²SCAN the carrier changes its orbital on the defect between the minima. The curves keep to one orbital, so barriers beyond that change are less sure."]}, "run_times": ["HSE06 relaxation and search for lower electronic states in our DFT code, 3 runs (144 atoms): 48 to 67 s each on one H100.", "HSE06 in our DFT code: both charges' relaxations, the points of both curves, and the searches for lower electronic states (144 atoms): 306 s on one H100.", "HSE06 relaxation of the perfect supercell, and band edges in the primitive cell, in our DFT code (144 atoms): 18 s on one H200.", "HSE06 electron–phonon couplings with the band edges in our DFT code (144 atoms): 168 s on one H100.", "DD-r²SCAN in our DFT code: both charges' relaxations, the points of both curves, and the searches for lower electronic states (144 atoms): 362 s on one H100.", "DD-r²SCAN relaxation of the perfect supercell, and band edges in the primitive cell, in our DFT code (144 atoms): 30 s on one H200.", "HISS in our DFT code: both charges' relaxations, the points of both curves, and the searches for lower electronic states (144 atoms): 405 s on one H100.", "HISS relaxation of the perfect supercell, and band edges in the primitive cell, in our DFT code (144 atoms): 29 s on one H100.", "r²SCAN in our DFT code: both charges' relaxations, the points of both curves, and the searches for lower electronic states (144 atoms): 1,688 s on 32 vCPUs (AMD EPYC 9755).", "r²SCAN relaxation of the perfect supercell, and band edges in the primitive cell, in our DFT code (144 atoms): 14 s on 32 vCPUs (AMD EPYC)."]}